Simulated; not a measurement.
{"material": "amorphous SiO₂/largely crystalline HfO₂ with an oxide layer of 75% La and 25% Al", "family": "dipole layers between amorphous silica and largely crystalline hafnia", "design": {"dopant": "La", "codopant": "Al", "share": 25}, "added_cations_1e14_per_cm2": {"Al": 1.81, "La": 5.44}, "method": "Learned potentials made this structure. NEP89 quenched the two films, and PET-MAD relaxed them, and then, with every mass set to 25 u, melted the middle of the stack at 5000 K, held it at 3200 K for 4.5 ps, cooled it to 1400 K in 9 ps and then to 100 K, and relaxed it. r²SCAN at 500 eV (PAW, Γ point, dipole correction) then relaxed it for up to 12 steps, towards 0.12 eV/Å. Atoms tagged 0 stayed where the potentials put them, and those tagged 2 moved as one body. The undoped stacks' and crystalline oxides' values were calculated beforehand in the DFT code, with the same PAW files. A threshold shift is the vacuum step of a blank, which is the same stack with a layer of HfO₂, less this stack's.", "check_against_measurements": "This method missed its check: for six elements, differences between mean shifts were 0.32 V off, where 0.25 was allowed and predicting no change gives 0.44. That supports a large change's direction, and not its size. The other quantities are unchecked. Measured with Al alone, in other stacks: +40 mV for each 10¹⁴/cm² (Suarez-Segovia et al., IEEE Electron Device Letters), and +0.12 V for 0.56 nm of its oxide (Zheng et al., IEEE Transactions on Electron Devices, 2022).", "limits": "There is no silicon channel, gate metal or fixed charge, and the layer was put at the interface by hand. The potentials have no explicit long-range electrostatics. PET-MAD's energies favour large dipoles more than r²SCAN's do, so it probably exaggerates differences between layers. The slab's free faces can set its gap. The melt's height is fixed by an assumed volume for each oxide, which the added thickness mostly repeats.", "note": "This is one small glass. Its step scatters from glass to glass by 0.6 to 1.2 V, depending on the layer, so only the mean of many is a prediction. A state's shares are as the DFT code divides it among the atoms, and another division would give other shares.", "zero_of_the_shifts": "The blank only adds HfO₂ to HfO₂, which should shift nothing, yet its vacuum step lies 0.26 ± 0.05 V from that of the stack with no layer, for an unknown cause. So the zero of these shifts is unsure by about that much, and those from the blank were mostly more negative than the measured ones.", "threshold_shift_of_all_cells_V": {"mean": -0.486, "standard_error": 0.073, "cells": 128, "mean_from_the_stack_with_no_layer": -0.221}, "r2SCAN": {"vacuum_step_hafnia_less_silica_eV": -0.238, "slab_gap_eV": 4.185, "highest_filled_state_shares": {"O": 0.94, "Si": 0.0, "Hf": 0.04, "La": 0.02, "Al": 0.01}, "lowest_empty_state_shares": {"O": 0.53, "Si": 0.16, "Hf": 0.0, "La": 0.3, "Al": 0.0}, "threshold_shift_V": -1.177, "largest_force_left_eV_per_angstrom": 0.065, "dopants": {"Al": {"effective_coordination_number": 4.34, "oxygen_bond_angstrom": 1.818, "share_of_its_oxygens_on_Si": 0.11, "share_of_its_oxygens_on_Hf": 0.89}, "La": {"effective_coordination_number": 5.03, "oxygen_bond_angstrom": 2.408, "share_of_its_oxygens_on_Si": 0.48, "share_of_its_oxygens_on_Hf": 0.57}}, "Si_O_Si_bridges": 43, "oxygens_on_one_Si": 10, "O_O_bonds": 0}, "structure_from_the_learned_potentials": {"cell_angstrom": [10.5, 10.5, 29.0], "elements": "O O O O O Si Si O Si Si Si O Si Si O O O Si O Si Si O O Si Si Si O O O O O Si O O O O O O O O Si O O O Si O O O O O O O O Si O O O Si Si O Si Si Si O Si O Si O O O O O Hf O O O Hf O Hf O O O O O O O Hf O O O Hf Hf O O O O Hf O O O O O O Hf Hf O Hf O Hf O O Hf O O Hf Hf O O Hf O Hf O Hf O Hf O Hf O O Hf O Hf O O Hf O O O O O O O Hf Hf O O O O La La O La Al O La La O O O La O O Al O", "tags": "10101100000011110010110100110001001100111010000101011100101101001011011021122222121211221221222121211111111222211122211221121112221212122121121111111111111111111111", "positions_angstrom": [[8.099, 5.426, 14.852], [6.463, 9.793, 5.194], [8.016, 6.401, 12.295], [7.145, 3.904, 5.575], [5.455, 2.49, 13.478], [9.394, 0.762, 8.98], [5.062, 9.721, 6.032], [4.737, 3.018, 6.118], [2.286, 0.317, 6.112], [1.471, 7.931, 7.381], [6.609, 5.971, 8.467], [3.157, 4.156, 7.848], [1.171, 6.229, 11.474], [7.23, 6.379, 13.868], [1.355, 8.251, 8.951], [7.204, 4.067, 12.028], [5.326, 6.929, 8.093], [5.747, 4.28, 6.31], [2.218, 7.155, 12.333], [3.699, 2.698, 7.308], [0.587, 8.808, 10.234], [5.507, 2.628, 10.868], [3.79, 0.089, 5.476], [6.428, 2.659, 12.217], [8.681, 3.822, 6.143], [6.807, 9.943, 8.461], [9.914, 9.908, 9.821], [5.882, 9.99, 12.352], [4.597, 8.189, 5.922], [6.177, 4.528, 7.861], [0.676, 4.201, 8.487], [4.197, 2.091, 10.092], [8.748, 3.639, 7.763], [8.982, 10.395, 5.255], [0.035, 7.416, 10.938], [6.831, 5.928, 10.057], [1.889, 9.407, 6.823], [8.011, 6.479, 7.747], [9.812, 2.168, 9.679], [7.761, 0.667, 8.993], [2.177, 4.254, 9.209], [4.516, 2.015, 8.527], [7.68, 1.615, 12.412], [9.978, 0.842, 7.471], [9.97, 1.032, 5.855], [5.452, 10.163, 7.571], [8.366, 7.775, 5.432], [2.824, 3.031, 10.17], [2.732, 6.909, 7.129], [1.559, 9.495, 11.332], [0.962, 0.732, 5.248], [3.029, 9.451, 13.547], [4.032, 8.553, 11.159], [2.752, 8.68, 12.165], [9.45, 2.54, 5.496], [2.49, 1.681, 6.985], [4.086, 0.543, 10.586], [7.912, 9.303, 5.773], [5.048, 9.79, 10.994], [6.25, 9.336, 9.889], [9.066, 6.73, 6.487], [7.84, 5.228, 11.137], [4.341, 6.862, 6.783], [4.889, 5.607, 5.878], [8.592, 1.108, 13.703], [9.337, 5.275, 5.805], [9.714, 3.692, 9.065], [5.803, 9.525, 16.705], [0.046, 7.358, 6.817], [2.012, 5.55, 10.196], [9.087, 4.665, 10.227], [7.828, 9.237, 7.407], [9.601, 9.332, 22.266], [9.484, 5.749, 20.118], [1.97, 2.389, 15.329], [0.213, 0.582, 21.986], [6.932, 7.581, 23.357], [5.781, 2.332, 23.796], [4.341, 2.33, 22.276], [2.973, 9.323, 23.739], [9.304, 9.382, 20.239], [0.528, 5.832, 23.802], [6.865, 8.931, 19.513], [5.781, 5.835, 23.796], [10.402, 6.012, 16.19], [4.107, 2.31, 20.17], [6.933, 4.082, 23.362], [2.971, 5.826, 23.75], [1.202, 4.048, 17.91], [0.214, 4.08, 21.989], [9.598, 2.332, 22.269], [2.857, 7.605, 19.565], [2.936, 0.58, 21.791], [5.461, 4.08, 21.98], [2.972, 2.322, 23.755], [8.892, 4.823, 17.806], [9.599, 5.832, 22.265], [1.581, 2.216, 19.589], [0.529, 2.329, 23.806], [8.778, 2.28, 19.879], [5.164, 5.811, 16.544], [6.116, 0.668, 18.866], [5.201, 2.216, 16.235], [1.768, 2.209, 17.286], [5.324, 5.618, 18.484], [6.966, 6.036, 19.569], [0.317, 5.844, 18.26], [5.462, 7.578, 21.971], [4.344, 5.828, 22.276], [2.938, 7.568, 21.79], [8.22, 2.336, 23.734], [8.326, 7.603, 19.592], [9.894, 9.159, 15.722], [3.825, 3.99, 18.131], [1.681, 7.577, 23.375], [1.679, 4.077, 23.382], [8.189, 4.082, 21.777], [3.361, 1.053, 17.908], [7.893, 9.17, 16.193], [8.188, 0.586, 21.777], [6.93, 0.582, 23.359], [8.602, 10.189, 17.758], [2.689, 0.55, 19.771], [8.22, 9.332, 23.727], [8.141, 4.204, 19.571], [9.464, 10.358, 13.043], [8.045, 0.339, 19.549], [2.936, 4.069, 21.798], [0.53, 9.33, 23.803], [4.346, 9.328, 22.268], [9.952, 7.692, 18.397], [1.681, 0.578, 23.377], [1.658, 9.373, 19.312], [0.217, 7.582, 21.981], [2.584, 4.033, 19.719], [5.781, 9.332, 23.789], [8.221, 5.836, 23.729], [4.148, 9.464, 20.031], [8.191, 7.58, 21.774], [4.5, 7.68, 18.318], [4.096, 5.778, 20.118], [5.459, 0.582, 21.974], [0.543, 9.174, 17.453], [5.096, 2.256, 18.226], [7.787, 7.359, 17.072], [5.703, 5.973, 13.76], [1.883, 7.234, 17.76], [0.51, 5.158, 12.426], [0.563, 4.437, 14.61], [3.405, 7.399, 15.895], [0.56, 0.73, 17.203], [0.922, 0.166, 14.592], [5.44, 9.335, 18.567], [2.632, 5.431, 15.005], [4.607, 4.244, 14.969], [5.167, 0.44, 14.809], [6.388, 3.747, 18.671], [7.475, 7.983, 14.224], [1.641, 5.846, 19.856], [7.971, 8.953, 12.141], [9.678, 2.093, 14.336], [2.065, 9.305, 16.13], [8.642, 5.953, 16.433], [7.542, 0.331, 14.739]]}, "structure_after_r2SCAN": {"cell_angstrom": [10.5, 10.5, 29.0], "elements": "O O O O O Si Si O Si Si Si O Si Si O O O Si O Si Si O O Si Si Si O O O O O Si O O O O O O O O Si O O O Si O O O O O O O O Si O O O Si Si O Si Si Si O Si O Si O O O O O Hf O O O Hf O Hf O O O O O O O Hf O O O Hf Hf O O O O Hf O O O O O O Hf Hf O Hf O Hf O O Hf O O Hf Hf O O Hf O Hf O Hf O Hf O Hf O O Hf O Hf O O Hf O O O O O O O Hf Hf O O O O La La O La Al O La La O O O La O O Al O", "tags": "10101100000011110010110100110001001100111010000101011100101101001011011021122222121211221221222121211111111222211122211221121112221212122121121111111111111111111111", "positions_angstrom": [[7.886, 5.291, 14.691], [6.463, 9.793, 5.194], [8.023, 6.386, 12.234], [7.145, 3.904, 5.575], [5.502, 2.365, 13.263], [9.374, 0.779, 8.974], [5.062, 9.721, 6.032], [4.737, 3.018, 6.118], [2.286, 0.317, 6.112], [1.471, 7.931, 7.381], [6.609, 5.971, 8.467], [3.157, 4.156, 7.848], [1.163, 6.252, 11.388], [7.103, 6.311, 13.721], [1.358, 8.267, 8.941], [7.275, 4.029, 11.98], [5.326, 6.929, 8.093], [5.747, 4.28, 6.31], [2.218, 7.173, 12.239], [3.699, 2.698, 7.308], [0.564, 8.835, 10.205], [5.594, 2.69, 10.712], [3.79, 0.089, 5.476], [6.51, 2.608, 12.056], [8.681, 3.822, 6.143], [6.807, 9.943, 8.461], [9.897, 9.918, 9.773], [5.874, 9.891, 12.298], [4.597, 8.189, 5.922], [6.177, 4.528, 7.861], [0.676, 4.201, 8.487], [4.226, 2.121, 10.086], [8.748, 3.639, 7.763], [8.982, 10.395, 5.255], [0.014, 7.443, 10.894], [6.821, 5.91, 10.047], [1.889, 9.407, 6.823], [8.011, 6.479, 7.747], [9.813, 2.176, 9.675], [7.742, 0.697, 8.95], [2.184, 4.267, 9.199], [4.516, 2.015, 8.527], [7.75, 1.548, 12.172], [9.978, 0.842, 7.471], [9.97, 1.032, 5.855], [5.452, 10.163, 7.571], [8.366, 7.775, 5.432], [2.848, 3.06, 10.177], [2.732, 6.909, 7.129], [1.568, 9.523, 11.276], [0.962, 0.732, 5.248], [3.181, 9.437, 13.36], [4.015, 8.541, 10.948], [2.792, 8.669, 12.014], [9.45, 2.54, 5.496], [2.49, 1.681, 6.985], [4.144, 0.581, 10.61], [7.912, 9.303, 5.773], [5.058, 9.765, 10.934], [6.283, 9.313, 9.863], [9.066, 6.73, 6.487], [7.86, 5.216, 11.098], [4.341, 6.862, 6.783], [4.889, 5.607, 5.878], [8.685, 1.054, 13.457], [9.337, 5.275, 5.805], [9.721, 3.693, 9.055], [5.858, 9.409, 16.431], [0.046, 7.358, 6.817], [2.034, 5.604, 10.114], [9.104, 4.699, 10.172], [7.828, 9.237, 7.407], [9.658, 9.184, 21.908], [9.562, 5.6, 19.759], [2.199, 2.234, 14.979], [0.27, 0.434, 21.628], [6.989, 7.433, 22.999], [5.838, 2.184, 23.438], [4.398, 2.182, 21.918], [3.03, 9.175, 23.38], [9.383, 9.236, 19.885], [0.586, 5.684, 23.444], [6.945, 8.801, 19.185], [5.838, 5.687, 23.438], [10.369, 5.92, 15.84], [4.163, 2.17, 19.823], [6.99, 3.934, 23.004], [3.028, 5.678, 23.392], [1.275, 3.929, 17.454], [0.271, 3.932, 21.631], [9.655, 2.184, 21.911], [2.906, 7.453, 19.203], [2.993, 0.432, 21.433], [5.518, 3.932, 21.622], [3.029, 2.174, 23.397], [8.947, 4.673, 17.477], [9.656, 5.684, 21.907], [1.666, 2.089, 19.182], [0.586, 2.181, 23.448], [8.888, 2.144, 19.568], [5.262, 5.69, 16.247], [6.214, 0.538, 18.566], [5.325, 2.109, 15.967], [1.902, 2.078, 16.938], [5.41, 5.478, 18.178], [7.036, 5.887, 19.264], [0.38, 5.698, 17.906], [5.52, 7.43, 21.613], [4.401, 5.68, 21.918], [2.996, 7.42, 21.432], [8.277, 2.187, 23.376], [8.396, 7.464, 19.222], [9.921, 9.021, 15.383], [3.89, 3.831, 17.772], [1.738, 7.429, 23.017], [1.736, 3.929, 23.024], [8.246, 3.934, 21.419], [3.465, 0.883, 17.564], [7.954, 9.062, 15.942], [8.246, 0.438, 21.419], [6.987, 0.434, 23.001], [8.752, 10.08, 17.458], [2.748, 0.4, 19.419], [8.277, 9.184, 23.369], [8.214, 4.057, 19.243], [9.586, 10.349, 12.756], [8.133, 0.21, 19.241], [2.993, 3.921, 21.44], [0.587, 9.181, 23.445], [4.403, 9.18, 21.91], [10.056, 7.553, 18.067], [1.738, 0.43, 23.019], [1.724, 9.238, 18.949], [0.274, 7.434, 21.623], [2.659, 3.904, 19.368], [5.838, 9.184, 23.431], [8.278, 5.688, 23.371], [4.213, 9.345, 19.68], [8.248, 7.432, 21.416], [4.578, 7.54, 18.013], [4.144, 5.615, 19.766], [5.516, 0.434, 21.616], [0.582, 9.053, 17.114], [5.188, 2.114, 17.942], [7.852, 7.257, 16.882], [5.577, 5.974, 13.475], [1.969, 7.07, 17.409], [0.504, 5.134, 12.27], [0.656, 4.302, 14.416], [3.521, 7.301, 15.56], [0.673, 0.618, 16.78], [1.019, 0.079, 14.304], [5.505, 9.203, 18.276], [2.697, 5.319, 14.748], [4.635, 4.093, 14.747], [5.17, 0.32, 14.592], [6.461, 3.61, 18.366], [7.385, 7.889, 14.133], [1.696, 5.688, 19.502], [7.99, 8.908, 12.126], [9.732, 2.056, 14.114], [2.095, 9.144, 15.798], [8.627, 5.83, 16.166], [7.647, 0.181, 14.423]]}, "run_times": ["melt and quench of 2 cells with the learned potential PET-MAD, 64 runs (164 atoms): 2,437 to 4,564 s each on 4 vCPUs (AMD EPYC, Intel Xeon).", "r²SCAN relaxation, 128 runs (164 atoms): 139 to 1,220 s each on 16 vCPUs (AMD EPYC, Intel Xeon).", "HSE06 single point, 4 runs (164 atoms): 522 to 1,167 s each on 16 vCPUs (AMD EPYC, Intel Xeon)."]}